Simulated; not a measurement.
{"formula": "Cs4SnGe3Br12", "space_group": "Im-3m", "property": "refractive index and optical absorption", "method": {"name": "r²SCAN+rVV10 by independent particles, moved to HSE06's gap, without excitons, local fields, phonons or spin–orbit coupling", "program": "dft", "known_error": "In our tests on 54 crystals with direct gaps over 1.2 eV, it missed the refractive index measured below the gap by 3% on average, while Abbe numbers were about a quarter too high, and absorption near the edge was often only half the measured."}, "notes": ["The onsets share the error of HSE06's gap. In our tests on 31 oxides and halides of Zn, Cd, Ga, In, Ge, Sn or Sb, HSE06's gap was nearly always narrower than the measured one, by 0.55 eV on average.", "If this is a halide perovskite, its gap with the coupling is far too narrow: in our tests by 0.5 eV with germanium, and in static cubic cells by 1.1 to 2.1 with tin and 1.5 with lead.", "The remaining notes are on the crystal's structure and ground state.", "With spin–orbit coupling a gap in r²SCAN+rVV10 is usually too narrow, so it needn't be nearer the real one than the gap without."], "caution": "Some of these results are doubtful; see the notes after them.", "structure": {"cell": {"a": 11.128}, "sites": [["Cs", "8c", 0.25, 0.25, 0.25], ["Sn", "2a", 0, 0, 0], ["Ge", "6b", 0, 0.5, 0.5], ["Br", "12d", 0.25, 0, 0.5], ["Br", "12e", 0.2565, 0, 0]], "relaxed_in": "r²SCAN+rVV10", "starting_structure": "a calculated one from the Alexandria database"}, "values": {"refractive_index_at_long_wavelengths": 2.64, "electronic_permittivity": 6.96, "refractive_index_at_589_nm": 2.82, "abbe_number": null, "onset_of_direct_absorption_at_1_per_μm_eV": 0.81, "onset_above_band_gap_eV": 0.04, "onset_of_direct_absorption_at_10_per_μm_eV": 1.88, "direct_absorption_at_589_nm_per_μm": 15, "efficiency_of_an_ideal_solar_cell_0.5_μm_thick_by_direct_absorption_percent": 24.1}, "ground_state": {"method": "r²SCAN+rVV10", "program": "dft", "energy_above_hull_meV_per_atom": 17, "magnetic_order": "none"}, "notes_on_the_results": {"notes": ["Every transition is moved up by 0.31 eV, which makes the least direct gap 0.77 eV, as in HSE06. That is also its band gap. The calculated cell is nearly 4 copies of a smaller one, whose bands it folds together, so the least direct gap here may be an indirect gap of that smaller cell.", "The transition across r²SCAN+rVV10's least direct gap, at H in this cell's folded zone, is allowed: its Kane energy 2|p|²/m is 10.06 eV, as a mean over polarisations. That is summed over the 3 transitions within about 0.03 eV of the lowest.", "Up to 8 eV, the mean ε₂, smoothed by 0.1 eV, has peaks of 7.2 at 3.0 eV, 5.3 at 3.8 eV and 3.7 at 4.7 eV.", "Light of 589 nm lies above the direct gap, so the index there is the real part of a complex one, which we haven't tested and which can change fast with the wavelength. The index doesn't rise from 656 nm to 486, where it is 2.84 and 2.82, so it has no Abbe number.", "Sunlight (AM1.5G) offers 56.4 mA/cm² above the band gap of 0.77 eV, of which a film 500 nm thick on a mirror, with no reflection at its front, absorbs 53.7. With only the radiative loss of a perfect absorber with that gap, a film's efficiency would be 24.1%.", "Where absorption is strong near so narrow a direct gap, a small error in that gap changes the index greatly, even at long wavelengths. So the index, the permittivity and any birefringence may be far off.", "Spin–orbit coupling, which is left out, narrows the band gap by 0.21 eV, and may move the onsets by as much.", "The remaining notes are on the crystal's structure and ground state.", "In r²SCAN+rVV10, a gap as narrow as this crystal's is often half the real one, or less."]}, "run_times": {"this_property": ["HSE06 single point with band energies (20 atoms, 3×3×3 k-mesh, bands at 2 k-points): 36 s on 16 vCPUs (Intel Xeon).", "r²SCAN+rVV10 single point with independent-particle optics (20 atoms, 4×4×4 k-mesh, 206 bands, k·p interpolation between the k-points): 2.1 min on 4 vCPUs (Intel Xeon).", "r²SCAN+rVV10 single point with independent-particle optics (20 atoms, 4×4×4 k-mesh, 1 k-point for the optics, 27 empty bands): 84 s on 4 vCPUs (Intel Xeon).", "Together these used 23 vCPU-minutes."]}}